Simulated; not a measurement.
{"formula": "TaMnRuGe", "space_group": "F-43m", "property": "electronic permittivity and Born charges", "method": {"name": "HSE06 perturbation theory, with the ions held, on the structure from r²SCAN", "program": "dft", "known_error": "In our tests of HSE06 on 19 crystals without moments, the electronic permittivity was typically 2% from the measured one, and at worst 35% too low."}, "notes": ["The indices and the reflectance, at normal incidence, hold well below the gap and above the vibrations, and the polarisability is by Clausius and Mossotti's relation.", "The structure's stability wasn't tested in HSE06.", "The remaining notes are on the crystal's structure and ground state.", "In an intermetallic compound, boride, carbide or silicide of a transition metal, the gap in r²SCAN can be too wide as well as too narrow."], "caution": "Some of these results are doubtful; see the notes after them.", "values": {"electronic_permittivity": 19.7, "refractive_index": 4.44, "principal_refractive_indices": [4.439, 4.439, 4.439], "birefringence": 0.0, "reflectance_below_the_gap": 0.4, "electronic_polarisability_Å3_per_formula_unit": 11.3, "electronic_permittivity_tensor": [[19.7, 0, 0], [0, 19.7, 0], [0, 0, 19.7]], "born_charges_e": [{"site": "Ta", "mean": 7.03}, {"site": "Mn", "mean": -4.72}, {"site": "Ru", "mean": -6.62}, {"site": "Ge", "mean": 4.31}]}, "structure": {"cell": {"a": 6.038}, "sites": [["Ta", "4a", 0, 0, 0], ["Mn", "4c", 0.25, 0.25, 0.25], ["Ru", "4d", 0.75, 0.75, 0.75], ["Ge", "4b", 0.5, 0.5, 0.5]], "relaxed_in": "r²SCAN", "starting_structure": "a calculated one from the Open Quantum Materials Database"}, "ground_state": {"method": "r²SCAN", "program": "dft", "energy_above_hull_meV_per_atom": 96, "magnetic_order": "none"}, "notes_on_the_results": {"notes": ["Where the gap without exact exchange is narrow or closed, as it is here, HSE06's electronic permittivity can be far off.", "Spin–orbit coupling closes the gap in r²SCAN, so these values, which leave it out, may be far off."]}, "run_times": {"this_property": ["HSE06 single point (4 atoms, 5×5×5 k-mesh): 7 s on 16 vCPUs (AMD EPYC).", "HSE06 DFPT permittivity and Born charges with their ground state (4 atoms, 5×5×5 k-mesh, 6×6×6 k-mesh for the field's response in a reduced basis, 10×10×10 k-mesh for the sum of the electric susceptibility, 3×3×3 k-mesh for the exact exchange in that response): 2.4 min on 16 vCPUs (AMD EPYC).", "Together these used 40 vCPU-minutes."]}}